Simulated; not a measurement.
{"step": "Mo(CO)4* → Mo(CO)3* + CO*", "face": "Mo(110)", "about": "Part of a network of reactions for the thermal atomic layer deposition of Mo on itself. The slab was cut from the crystal at rev-vdW-DF2's lattice (a = 3.149 Å), and is 6.7 Å thick, with its lowest 50% of atoms held. In rev-vdW-DF2's tests of this slab with Cl, CO and an adatom, a finer k-mesh than the energies' moved an energy of adsorption by up to 0.03 eV (1.5%), a wider cell (where the site was the same) by 0.02 eV (0.8%), and more held layers by 0.02 eV (0.9%), where the percentages are of those energies' mean size. ", "method": "Plane-wave PAW DFT in our DFT code. rev-vdW-DF2 made the structures and vibrations, from starts that learned potentials proposed, and r²SCAN+rVV10, optB88-vdW and RPBE are single points on those structures. optB88-vdW is close kin to rev-vdW-DF2, so their agreement shows little, and RPBE has no dispersion, so it binds large fragments too weakly. A star marks what is adsorbed. Each fragment is alone in its cell on a clean face, where a film that grows is crowded and rough. Energies are electronic, with no zero-point energy unless they say so. The slab is Mo64, with its lowest 32 atoms held, in a cell of 1.12 nm² by 22.5 Å, with a dipole correction. Its k-mesh is 2×2 shifted for structures and 3×3 for energies, which are extrapolated from a Gaussian smearing of 0.2 eV. Each energy had a search for lower electronic states. rev-vdW-DF2's also tested for a magnet, and the other methods have spin only where it found one. Wavenumbers are with the slab held still, so by the reduced mass the stretch of a bond to one of its atoms is too low, by up to about half where that atom is much the lighter. Reactants and products are each at their lowest found, and apart, from runs that aren't among those timed here. Atoms count as bonded within 1.22 times the sum of their covalent radii plus 0.1 Å, and hollows of different stacking aren't told apart.", "search": "The learned potential PET-MAD began 18 scans and 40 guesses with the bonds half made, and refined the lowest, which it also tried at 24 other places. Another learned potential climbed from 32 copies of the lowest tops. A saddle from a separate search was tried too. DFT tried 3 of the lowest paths, and a lower one may exist. Moves between sites and conformers are taken to be faster than the step. One calculator jumped between all these structures, which is the likely cause of any warning on its trajectory's energy.", "known_errors": ["Against 15 barriers of small molecules on Ru, Rh, Ir and NiAl, derived from measurements (three are those of functionals that match molecular beams, one of them RPBE), the mean absolute error was 0.41 eV (46% of the mean size) in rev-vdW-DF2, 0.50 (55%) in r²SCAN+rVV10, 0.35 (39%) in optB88-vdW and 0.16 (18%) in RPBE. On average rev-vdW-DF2 put the 7 from the gas 0.56 eV (77%) too low, the 5 splittings on the surface 0.29 eV (31%) too low and the 3 recombinations 0.28 eV (22%) too high. In rev-vdW-DF2, 29 differences between them of over 0.2 eV (0.87 on average) were 58% off, and 86% had the right sign. So rev-vdW-DF2 missed our pass mark (0.2 eV and 25%, with differences under 50% off and 85% right in sign). RPBE met it. Trends between faces are barely tested. No measured case had a halogen, a precursor or a large ligand, or was on Mo or a silicide.", "In all 26 whole reactions that were checked against tabulated enthalpies (of metal halides, carbonyls and RuO₄), all four methods put the way from the gaseous precursor to the film too far uphill, by a mean 1.6 to 1.9 eV a molecule (47% to 57% of the mean size). Their spread doesn't show this error, and how it's shared among the steps is unknown.", "A random 162 steps were searched again on PET-MAD alone, about three times as hard and from another seed. In rev-vdW-DF2 its top was over 0.1 eV lower (about 14% of a typical barrier) in 24, and that much higher in 11. Only 10 of the lower ones were converged saddles that lead to the products, and those were at most 0.5 eV lower.", "As a test of the program alone, VASP made r²SCAN+rVV10 single points on the same structures for 1099 steps of smaller fragments without spin. Its barriers differed from our DFT code's by a mean 0.004 eV (0.6% of their mean size), and by at most 0.03."], "outcome": "The top is a saddle that was converged on DFT's forces, with a negative curvature along its mode. DFT relaxations from its two sides gave the structures before and after it. Those could stop at 0.05 eV/Å, so either may be a shelf and no true minimum.", "top_above_the_reactants_eV": {"rev-vdW-DF2": 0.37, "r²SCAN+rVV10": 0.4, "optB88-vdW": 0.32, "RPBE": 0.19, "range": "0.21 eV, 66% of their mean size (0.08 eV without RPBE)"}, "reaction_energy_eV": {"rev-vdW-DF2": 0.22, "r²SCAN+rVV10": 0.22, "optB88-vdW": 0.22, "RPBE": 0.12, "range": "0.10 eV, 51% of their mean size (0.00 eV without RPBE)", "signs": "agree"}, "rates": {"about": "By transition-state theory, at kT/h over the highest in free energy of the top and the two sides, with no tunnelling, diffusion or count of equivalent paths. Where two fragments meet, a constant is per site, and is to be multiplied by both coverages. The adsorbate's atoms vibrate harmonically on a rigid slab, with imaginary modes and those under 50 cm⁻¹ raised to that, which understates the entropy of what is loosely bound.", "°C": [200, 300, 400], "forward": {"rev-vdW-DF2_zero_point_change_to_the_top_eV": 0.0, "rev-vdW-DF2_prefactor_over_the_top_at_300_°C_per_s": "7.6e+12", "log10_rate_constant_per_s": {"rev-vdW-DF2": [8.9, 9.6, 10.1], "r²SCAN+rVV10": [8.6, 9.3, 9.9], "optB88-vdW": [9.4, 10.0, 10.5], "RPBE": [10.8, 11.2, 11.4], "range": [2.2, 1.9, 1.5], "range_without_RPBE": [0.8, 0.7, 0.6]}}, "backward": {"rev-vdW-DF2_zero_point_change_to_the_top_eV": 0.02, "rev-vdW-DF2_prefactor_over_the_top_at_300_°C_per_s": "2.5e+12", "log10_rate_constant_per_s": {"rev-vdW-DF2": [10.6, 10.9, 11.1], "r²SCAN+rVV10": [10.2, 10.6, 10.9], "optB88-vdW": [11.1, 11.3, 11.5], "RPBE": [11.4, 11.6, 11.7], "range": [1.2, 1.0, 0.8], "range_without_RPBE": [0.9, 0.7, 0.6]}}}, "in_rev-vdW-DF2": {"apart": {"Mo(CO)4*": "Mo to 4 Mo; C to 3 Mo (×4); O to 2 Mo; O to 1 Mo", "Mo(CO)3*": "Mo to 4 Mo; C to 3 Mo (×3); O to 1 Mo; O to 2 Mo", "CO*": "C to 2 Mo; O to 1 Mo"}, "along_the_path": {"before": {"eV_against_the_top_on_the_structures_mesh": -0.38, "parting_Mo1–C2_Å": 2.59, "bonded": "Mo to 4 Mo; C to 3 Mo (×4); O to 2 Mo; O to 1 Mo"}, "top": {"eV_against_the_top_on_the_structures_mesh": 0.0, "parting_Mo1–C2_Å": 3.47, "bonded": "Mo to 4 Mo; C to 1 Mo; C to 3 Mo (×3); O to 2 Mo; O to 1 Mo"}, "after": {"eV_against_the_top_on_the_structures_mesh": -0.04, "parting_Mo1–C2_Å": 4.1, "bonded": "Mo to 4 Mo; C to 2 Mo; C to 3 Mo (×3); O to 2 Mo; O to 1 Mo"}}, "at_the_top": {"bonds_to_the_slab_Å": {"Mo1–Mo(s)": [2.57, 2.57, 2.93, 3.07], "C2–Mo(s)": [2.02], "C4–Mo(s)": [2.16, 2.27, 2.5], "O5–Mo(s)": [2.15, 2.55], "C6–Mo(s)": [2.03, 2.37, 2.55], "C8–Mo(s)": [2.12, 2.28, 2.29], "O9–Mo(s)": [2.08]}, "own_bonds_Å": {"C2–O3": 1.17, "Mo1–C4": 2.07, "C4–O5": 1.34, "Mo1–C6": 2.49, "Mo1–O7": 2.12, "C6–O7": 1.27, "Mo1–C8": 2.11, "C8–O9": 1.32}, "bader_charge_e": -2.95, "bader_charges_e": {"Mo1": 0.98, "C2": 0.63, "O3": -1.12, "C4": -0.19, "O5": -1.08, "C6": 0.11, "O7": -1.11, "C8": -0.12, "O9": -1.05}, "work_function_eV": {"clean": 4.84, "with_it": 5.09}, "d_band_centre_of_the_bonded_atoms_when_clean_eV": -0.21, "largest_move_of_a_slab_atom_Å": 0.19, "wavenumbers_cm-1": "46i 64 110 123 135 158 175 209 256 281 315 320 339 346 372 374 382 397 406 407 425 489 495 1104 1156 1341 1849", "structure_Å": "Mo1 0.00 0.00 2.02; C2 -3.10 -1.57 1.97; O3 -2.78 -1.65 3.09; C4 -0.67 1.91 1.61; O5 -1.14 3.14 1.85; C6 0.17 -2.46 1.67; O7 0.26 -1.94 2.82; C8 2.04 0.22 1.54; O9 3.03 0.84 2.16; Mo(s) 0.81 1.34 -0.02; Mo(s) 1.78 -1.29 0.08; Mo(s) -1.98 1.24 0.03; Mo(s) -1.01 -1.25 0.01; Mo(s) -3.74 -1.29 0.08; Mo(s) -0.09 3.82 0.11; Mo(s) -2.83 3.90 0.11; Mo(s) -0.04 -3.79 0.15; Mo(s) 3.52 1.29 0.19"}}, "run_times": ["a search for a fragment's poses with the learned potential PET-MAD (73 atoms): 293 s on 16 vCPUs (AMD EPYC).", "a search for a step's saddles with the learned potential PET-MAD (73 atoms): 813 s on 16 vCPUs (AMD EPYC).", "rev-vdW-DF2 search for a saddle and its ends in our DFT code, with the learned potential PET-MAD choosing the steps, 3 runs (73 atoms): 450 to 1,923 s each on 16 vCPUs (AMD EPYC, AMD EPYC 9755).", "rev-vdW-DF2 relaxation of a slab in our DFT code (64 atoms): 29 s on 16 vCPUs (AMD EPYC).", "rev-vdW-DF2 single point on a slab in our DFT code, with a search for lower electronic states, 3 runs (64 to 73 atoms): 19 to 601 s each on 16 vCPUs (AMD EPYC, AMD EPYC 9755).", "r²SCAN+rVV10 single point on a slab in our DFT code, with a search for lower electronic states, 2 runs (64 to 73 atoms): 123 to 285 s each on 16 vCPUs (AMD EPYC, AMD EPYC 9755).", "optB88-vdW single point on a slab in our DFT code, with a search for lower electronic states, 2 runs (64 to 73 atoms): 37 to 118 s each on 16 vCPUs (AMD EPYC, AMD EPYC 9755).", "RPBE single point on a slab in our DFT code, with a search for lower electronic states, 2 runs (64 to 73 atoms): 32 to 90 s each on 16 vCPUs (AMD EPYC, AMD EPYC 9755).", "searches for saddles and their ends with a learned potential, and not DFT (73 atoms): 15 s on one shared H100.", "rev-vdW-DF2 force constants of an adsorbate by finite differences in our DFT code, 2 runs (73 atoms): 807 to 890 s each on 16 vCPUs (AMD EPYC 9755)."]}